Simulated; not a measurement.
{"formula": "Au5Zn7", "space_group": "C2/m", "property": "Mössbauer parameters", "of": {"nucleus": "197Au"}, "method": {"name": "r²SCAN", "program": "dft", "known_error": "Those of linear gold(I) were 11 to 38% too small, and those of square-planar gold(III) up to 1.9 mm/s off, most of all where the measured one is near zero."}, "notes": ["Spin–orbit coupling is left out, which can move the gradients at and beside Au. In our tests it moved some heavy elements' by next to nothing, and Bi's in Bi₂Se₃ by over half.", "Where the asymmetry is near 1, the signs and Vzz's axis say little.", "The line was fitted to shifts from −1.47 to +2.45 mm/s, so one outside that range may be further off."], "caution": "Some of these results are doubtful; see the notes after them.", "structure": {"cell": {"a": 7.36, "b": 4.534, "c": 12.213, "beta": 103.14}, "sites": [["Au", "2a", 0, 0, 0], ["Au", "4i", 0.2579, 0, 0.8468], ["Au", "4i", 0.3193, 0, 0.4247], ["Zn", "2c", 0, 0, 0.5], ["Zn", "4i", 0.1144, 0, 0.2247], ["Zn", "4i", 0.3609, 0, 0.6527], ["Zn", "4i", 0.3754, 0, 0.0848]], "relaxed_in": "r²SCAN", "starting_structure": "a calculated one from the Alexandria database"}, "values": {"sites": {"Au1": {"isomer_shift_mm_per_s": null, "quadrupole_splitting_mm_per_s": -0.67, "Vzz_1e21_V_per_m2": -6.21, "asymmetry": 0.33, "Vzz_axis": "towards a neighbouring Au"}, "Au2": {"isomer_shift_mm_per_s": null, "quadrupole_splitting_mm_per_s": 1.31, "Vzz_1e21_V_per_m2": 10.7, "asymmetry": 0.99}, "Au3": {"isomer_shift_mm_per_s": null, "quadrupole_splitting_mm_per_s": -1.31, "Vzz_1e21_V_per_m2": -11.8, "asymmetry": 0.51, "Vzz_axis": "towards a neighbouring Au"}}}, "ground_state": {"method": "r²SCAN", "program": "dft", "energy_above_hull_meV_per_atom": 43, "magnetic_order": "none"}, "notes_on_the_results": {"notes": ["The parameters are for atoms at rest. Velocities are for the γ ray of 77.3 keV. The splitting has the sign of eQVzz, for the ground level's tabulated quadrupole moment Q of +547 mb (Stone, IAEA, INDC(NDS)-0833, 2021). A site's number counts its element's sites in the structure's order.", "At Au1 the isomer shift comes out as +1.67 mm/s.", "At Au1, a coarser mesh of k-points changes the quadrupole splitting by 0.09 mm/s.", "At Au2 the isomer shift comes out as +3.64 mm/s.", "At Au2, a coarser mesh of k-points changes the quadrupole splitting by 0.07 mm/s.", "At Au2 the asymmetry is so near 1 that the quadrupole splitting and Vzz have no sign.", "At Au3 the isomer shift comes out as +3.25 mm/s.", "By Löwdin's projections in the DFT code, Au1's d orbitals hold 9.78 electrons, and dxy + dx²−y² − (dxz + dyz)/2 − dz² is +0.01, with z along the axis of Vzz; Au2's d orbitals hold 9.79 electrons, and dxy + dx²−y² − (dxz + dyz)/2 − dz² is −0.03, with z along the axis of Vzz; Au3's d orbitals hold 9.78 electrons, and dxy + dx²−y² − (dxz + dyz)/2 − dz² is +0.02, with z along the axis of Vzz. These counts move charge from anions to cations, so they compare only between sites with like neighbours, and to about 0.03 electron. A positive imbalance makes Vzz more positive, but uneven p orbitals, which aren't counted, often outweigh it.", "The isomer shift is against a source in Pt, from the density at the nucleus by a straight line that is fitted to the measured shifts of 12 sites. It misses those by nearly a fifth of their range, so the shift isn't given as a value."]}, "run_times": {"this_property": ["r²SCAN single point with electric field gradients (12 atoms, 960 k-points): 33 s on 16 vCPUs (Intel Xeon).", "r²SCAN single point with electric field gradients on a coarser k-mesh as a check (12 atoms, 484 k-points): 70 s on 4 vCPUs (Intel Xeon).", "r²SCAN single point (12 atoms, 484 k-points): 23 s on 16 vCPUs (AMD EPYC).", "Together these used 20 vCPU-minutes."]}}